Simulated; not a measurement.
{"formula": "Fe3(SO4)4·2H2O", "space_group": "P2_1/c", "property": "a calculation that gave no result", "of": {"calculation": "magnetocrystalline anisotropy", "settings": {"functional": "r2SCAN", "self-consistent": false}}, "method": {"name": "magnetocrystalline anisotropy, for the crystal as relaxed in r²SCAN+U (U = 2.5 eV on Fe)", "program": "dft"}, "notes": ["The remaining notes are on the crystal's structure and ground state.", "In our tests on oxides, the gap in r²SCAN with a U missed measured ones by 0.5 eV on average, and was about as often too wide as too narrow.", "r²SCAN+U can choose the wrong magnetic order, or give one to a crystal that really has none."], "structure": {"cell": {"a": 5.143, "b": 14.312, "c": 9.655, "beta": 118.98}, "sites": [["Fe", "2a", 0, 0, 0], ["Fe", "4e", 0.2787, 0.154, 0.5265], ["H", "4e", 0.1144, 0.6722, 0.4364], ["H", "4e", 0.36, 0.6059, 0.4389], ["S", "4e", 0.0154, 0.6708, 0.7309], ["S", "4e", 0.4017, 0.5674, 0.1789], ["O", "4e", 0.0151, 0.0707, 0.7992], ["O", "4e", 0.0931, 0.1987, 0.6574], ["O", "4e", 0.1083, 0.6041, 0.1432], ["O", "4e", 0.1585, 0.2211, 0.9208], ["O", "4e", 0.2244, 0.6151, 0.4818], ["O", "4e", 0.3299, 0.7025, 0.8023], ["O", "4e", 0.3736, 0.0263, 0.6107], ["O", "4e", 0.4182, 0.0637, 0.1475], ["O", "4e", 0.4596, 0.131, 0.3864]], "relaxed_in": "r²SCAN+U (U = 2.5 eV on Fe)", "starting_structure": "a measured one from the Crystallography Open Database"}, "ground_state": {"method": "r²SCAN+U", "program": "dft", "energy_above_hull_meV_per_atom": 4, "magnetic_order": "antiferromagnetic"}, "notes_on_the_results": {"notes": ["The anisotropy is not settled, since the electrons did not reach self-consistency."]}, "run_times": {"this_calculation": ["r²SCAN single point with force-theorem magnetic anisotropy, with its SCF unconverged, 2 runs (116 atoms, 20 k-points, spin-polarised): 12 to 27 min each on 16 vCPUs (AMD EPYC).", "r²SCAN single point with force-theorem magnetic anisotropy, stopped by an error (116 atoms, 20 k-points, spin-polarised): 44 min on 32 vCPUs (AMD EPYC).", "Together these used 34 vCPU-hours."]}}